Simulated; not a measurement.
{"title": "an adsorbed AlH taking H from the terrace, and leaving as AlH₂, on Al(111) with 1 H on the cell's terrace", "sort": "a metal adatom's uptake of a ligand, and its desorption", "process": "chemical etching, by neutral molecules or atoms in a vacuum, with no ions, light or solvent", "equation": "*AlH + *H → AlH₂(g)", "notation": "A star marks an atom or group that is bound to the metal, and (g) one molecule in the gas. The adatom is written with every ligand that touches it, whether or not that also touches the terrace.", "surface": "Al(111), with one Al adatom as *AlH, and 1 further H on the terrace in each cell (0.9 per nm²). A learned potential relaxed 240 arrangements, and DFT 3 of the lowest that have just those ligands on the adatom, a further H near it and a whole terrace. The lowest that kept those ligands and the terrace in DFT began the search for paths. But the energies count from a form that r²SCAN+rVV10 puts about 0.18 eV lower. It came from a later check, which compared the minima that DFT had already met with any new ones that a learned potential proposed and DFT relaxed, with the further H at any distance. Another may be lower still.", "series": [{"series": "A metal's adatom takes a ligand from the terrace and desorbs (the element that it takes: H; the atoms of that element that it already has: 1; its other ligands, which are O atoms: 0; the atoms of that element on the cell's terrace: 1)", "what_changes": "the metal and its face", "here": "Al on Al(111)"}, {"series": "A metal's adatom takes a ligand from the terrace and desorbs (the metal and its face: Al on Al(111); the atoms of that element that it already has: 1; its other ligands, which are O atoms: 0; the atoms of that element on the cell's terrace: 1)", "what_changes": "the element that it takes", "here": "H"}, {"series": "A metal's adatom takes a ligand from the terrace and desorbs (the metal and its face: Al on Al(111); the element that it takes: H; its other ligands, which are O atoms: 0; the atoms of that element on the cell's terrace: 1)", "what_changes": "the atoms of that element that it already has", "here": 1}, {"series": "A metal's adatom takes a ligand from the terrace and desorbs (the metal and its face: Al on Al(111); the element that it takes: H; the atoms of that element that it already has: 1; its other ligands, which are O atoms: 0)", "what_changes": "the atoms of that element on the cell's terrace", "here": 1}], "method": {"slab": "The slab was cut from the bulk crystal, with 4 atomic layers. The lowest 2 are held at the bulk's places. For this record DFT relaxed all but the 32 held atoms of the slab's 67 (Al₆₅H₂), in a periodic cell of 11.28 by 11.28 Å at 120° (1.10 nm²) that is 22.5 Å high.", "dft": "Plane-wave PAW DFT, with a cutoff of 510 eV (around which the plane waves fade out), a 3×3 mesh of k-points centred on Γ, Gaussian smearing of 0.2 eV and a dipole correction. Each gas is one molecule in a box, at the same cutoff. Structures were converged on r²SCAN+rVV10's own forces, to 0.03 eV/Å unless a doubt says otherwise, by our optimiser, in which a learned potential only chooses the next point. Each energy is then a single point with a search for lower electronic states, magnetic ones included. The values in rev-vdW-DF2 and RPBE are such single points on r²SCAN+rVV10's structures, and not those methods' own minima or saddles. RPBE has no dispersion term, so can put a state that dispersion binds, as it does a large adsorbed molecule, far too high.", "search": "Paths were searched with the potential PET-MAD (PET-MAD-S 1.6, learned from r²SCAN without spin), with D3(BJ) added. From 2 choices of reacting atoms it relaxed 111 poses with the bonds half made, tried to climb from 5 of them to saddles, and drove the bonds from 10 other starts, and found 11 paths, repeats included. The choices were of these sorts: with H pulled along the terrace; with H pulled off the terrace. 5 of the lowest paths were then tried in DFT. Each saddle has a negative curvature in DFT, and was followed down on both sides. A lower path, or another reaction altogether, may exist. Beside those counts, a second search from 22 new starts, with another learned potential, offered DFT two further paths. Lastly, a learned potential tried 261 hops, turns and uptakes, in search of a lower route, with any minima that the terrace's symmetry or an exchange of like atoms relates taken as one. DFT sized 1 route, by a few steps of relaxation at new minima, and across the proposed modes of new saddles. The record gives the best that DFT then followed, with each saddle converged and followed down on both sides. ", "zero_point_terms": "They are harmonic, from the vibrations of 8 atoms at and around the reacting bonds, with all the others held.", "warnings": "The optimiser's points go through the program's interface for dynamics, which can warn of a trajectory's energy whenever the search jumps to an unrelated structure. A real change of electronic state at a given structure shows against its single point, and is then listed as a doubt."}, "known_errors": ["This sort of step hasn't been checked against measurements. In a related check of 14 measured bonds of H, O, Cl and I atoms to metals, r²SCAN+rVV10 overbound by a mean 12% (28% in the four with a halogen), where RPBE erred by 5%.", "In 25 such steps whose site and path were searched again, from other seeds and harder, the barrier moved by a mean 0.09 eV (16%). It fell by 0.1 to 0.2 eV in four, and rose by 0.1 to 0.5 eV in six. ", "Energies are electronic ones, extrapolated to no smearing, with no zero-point, thermal or entropy terms and no spin–orbit coupling. They hold for this slab and coverage, and the slab's size wasn't varied for this case.", "The adatom stands for one that a step edge, an ion or earlier etching has supplied, and the cost of making it isn't included. Real metals often etch through a thicker reacted layer, or as dimers and trimers, which weren't calculated."], "doubts": ["The leaving molecule has an open shell, for which semilocal DFT without spin–orbit coupling is less sure. That bears only on the energies to the gas."], "reacting_bonds": {"mechanism_searched": "The adatom binds one more H, which may also stay bound to the terrace. The path ends at the adsorbed AlH₂, if that has a minimum, and the desorption is then given only as an energy.", "bonds_to_form": ["Al65–H67"], "bonds_free_to_break_or_stay": ["Al49–H67", "Al52–H67", "Al53–H67"]}, "outcome": "One saddle was found on the path. The step's largest rise is from the path's end to the products apart. The barrier's saddle is that of the approach across the terrace, with the new bond's atoms still 4.0 Å apart. At the path's end the new ligand is on 1 terrace atom.", "values": [{"quantity": "barrier", "definition": "The energy of the saddle less that of the surface before the step.", "eV": {"r²SCAN+rVV10": 0.13, "rev-vdW-DF2": 0.09, "RPBE": 0.09}, "agreement": "The slab's 2 methods with dispersion span 0.04 eV, or 31% of r²SCAN+rVV10's value.", "zero_point_term_to_add_eV": {"r²SCAN+rVV10": -0.02}}, {"quantity": "reverse barrier", "definition": "The energy of the saddle less that of the path's end.", "eV": {"r²SCAN+rVV10": 0.6, "rev-vdW-DF2": 0.55, "RPBE": 0.56}, "agreement": "The slab's 2 methods with dispersion span 0.05 eV, or 8% of r²SCAN+rVV10's value.", "zero_point_term_to_add_eV": {"r²SCAN+rVV10": -0.08}}, {"quantity": "largest rise", "definition": "Each method's own largest rise from one state to a later one, between the reactants and the products, among the states that it calculated. In r²SCAN+rVV10 it's from the path's end to the products apart.", "eV": {"r²SCAN+rVV10": 2.51, "rev-vdW-DF2": 2.36, "RPBE": 2.0}, "agreement": "The slab's 2 methods with dispersion span 0.15 eV, or 6% of r²SCAN+rVV10's value.", "zero_point_term_to_add_eV": {"r²SCAN+rVV10": -0.11}}, {"quantity": "reaction energy", "definition": "The energy of the products apart less that of the surface before the step. It's negative where the step releases energy. The surface after was relaxed from an earlier path's end, and may not be in its lowest form.", "eV": {"r²SCAN+rVV10": 2.03, "rev-vdW-DF2": 1.89, "RPBE": 1.53}, "agreement": "The slab's 2 methods with dispersion agree on the sign, and span 0.14 eV, or 7% of r²SCAN+rVV10's value. RPBE, without dispersion, has the same sign as r²SCAN+rVV10.", "zero_point_term_to_add_eV": {"r²SCAN+rVV10": -0.05}}, {"quantity": "reaction energy before anything leaves", "definition": "The energy of the path's end less that of the surface before the step. The path's end may not be the adsorbed product's lowest form.", "eV": {"r²SCAN+rVV10": -0.48, "rev-vdW-DF2": -0.46, "RPBE": -0.47}, "agreement": "The slab's 2 methods with dispersion agree on the sign, and span 0.02 eV, or 4% of r²SCAN+rVV10's value. RPBE, without dispersion, has the same sign as r²SCAN+rVV10.", "zero_point_term_to_add_eV": {"r²SCAN+rVV10": 0.06}}, {"quantity": "desorption energy of what leaves", "definition": "The energy of the products apart less that of the path's end. It includes the surface's relaxation afterwards, and no barrier to it was searched for. The path's end may not be the adsorbed product's lowest form.", "eV": {"r²SCAN+rVV10": 2.51, "rev-vdW-DF2": 2.36, "RPBE": 2.0}, "agreement": "The slab's 2 methods with dispersion agree on the sign, and span 0.15 eV, or 6% of r²SCAN+rVV10's value. RPBE, without dispersion, has the same sign as r²SCAN+rVV10.", "zero_point_term_to_add_eV": {"r²SCAN+rVV10": -0.11}}], "rate_constants": {"about": "log₁₀ of rates in s⁻¹ over one saddle at one site, by harmonic transition-state theory. Each takes its method's energies, and r²SCAN+rVV10's quantum vibrations of the atoms that the zero-point terms cover, with those under 50 cm⁻¹ raised to that. The spread is that of the methods with dispersion. It isn't the whole error, since tunnelling, other paths, anharmonic motion and the other atoms' entropy are left out. None is given where a barrier is too low for the theory, or from a molecule that the method binds by under 3kT. They haven't been checked against measurements, and aren't rates of growth or etching.", "tables": [{"of": "From the surface before the step over the saddle. The products lie above this saddle, so the whole step can be far slower.", "rates": [{"celsius": 25, "log10_per_second": {"r²SCAN+rVV10": 11.0, "rev-vdW-DF2": 11.6, "RPBE": 11.7}, "spread_in_decades": 0.6}, {"celsius": 250, "log10_per_second": {"r²SCAN+rVV10": 12.0, "rev-vdW-DF2": null, "RPBE": null}}]}, {"of": "Backwards from the path's end over the saddle.", "rates": [{"celsius": 25, "log10_per_second": {"r²SCAN+rVV10": 4.1, "rev-vdW-DF2": 4.9, "RPBE": 4.9}, "spread_in_decades": 0.8}, {"celsius": 250, "log10_per_second": {"r²SCAN+rVV10": 8.2, "rev-vdW-DF2": 8.7, "RPBE": 8.7}, "spread_in_decades": 0.5}, {"celsius": 600, "log10_per_second": {"r²SCAN+rVV10": 10.4, "rev-vdW-DF2": 10.7, "RPBE": 10.7}, "spread_in_decades": 0.3}]}]}, "notes": ["A separate search found no form of the adsorbed product that lies more than 0.05 eV below the path's end in r²SCAN+rVV10."], "states": {"about": "All of these are r²SCAN+rVV10's, unless a key names another method. An atom's number is its place in the cell, and a bonded neighbour is any atom within about 1.3 times the sum of the covalent radii, which at a saddle can be a mere contact. Energies count from the surface before the step, with any arriving gas far away. An imaginary wavenumber is from DFT's curvature along a direction that the optimiser's model gave, so its size is a lower limit. Stiff vibrations are the harmonic ones above 1300 cm⁻¹, of the atoms around the reacting bonds alone. Bader's charges are left out where their basins were doubtful, and on a slab with covalent bonds between like atoms, where their signs can mislead. Löwdin's are on another scale, and are too positive by the electrons that their orbitals miss, as their mean shows. Atoms' moments are Hirshfeld's. Where a molecule has no bound empty level, its LUMO is a state of its box. The dipole is the whole cell's, and is positive where its positive end is on top.", "in_order": [{"state": "the surface before the step", "is": "a minimum", "energy_eV": 0.0, "lengths_Å": {"Al65–H67": 4.38, "Al49–H67": 1.9, "Al52–H67": 1.94, "Al53–H67": 1.9}, "stiff_vibrations_per_cm": [1880], "bonded_neighbours_Å": {"Al49": "H67 1.90, 9 Al at 2.76 to 2.91", "Al52": "H67 1.94, 9 Al at 2.76 to 2.94", "Al53": "H67 1.90, 9 Al at 2.80 to 2.94", "Al65": "H66 1.59, Al56 2.61, Al57 2.61, Al60 2.63", "H67": "Al49 1.90, Al53 1.90, Al52 1.94"}, "loewdin_charges_e": {"Al49": 0.13, "Al52": 0.13, "Al53": 0.16, "Al65": 0.29, "H67": -0.1, "mean of all atoms": 0.05}, "work_function_eV": 4.29, "dipole_e_Å": -0.07}, {"state": "the path's start", "is": "a minimum", "energy_eV": 0.0, "lengths_Å": {"Al65–H67": 4.38, "Al49–H67": 1.9, "Al52–H67": 1.94, "Al53–H67": 1.9}, "stiff_vibrations_per_cm": [1880]}, {"state": "the saddle", "is": "a saddle", "energy_eV": 0.13, "lengths_Å": {"Al65–H67": 3.98, "Al49–H67": 2.41, "Al52–H67": 2.93, "Al53–H67": 1.66}, "angles_deg": {"Al49–H67–Al65": 144, "Al52–H67–Al65": 85, "Al53–H67–Al65": 66}, "imaginary_wavenumber_per_cm": 403, "stiff_vibrations_per_cm": [1543, 1883], "bonded_neighbours_Å": {"Al49": "9 Al at 2.79 to 2.87", "Al52": "9 Al at 2.75 to 2.92", "Al53": "H67 1.66, 9 Al at 2.82 to 2.95", "Al65": "H66 1.59, Al57 2.60, Al56 2.60, Al60 2.62", "H67": "Al53 1.66"}, "loewdin_charges_e": {"Al49": 0.12, "Al52": 0.07, "Al53": 0.11, "Al65": 0.3, "H67": -0.11, "mean of all atoms": 0.05}, "work_function_eV": 4.36, "dipole_e_Å": -0.13}, {"state": "the path's end", "is": "a minimum", "energy_eV": -0.48, "lengths_Å": {"Al65–H67": 1.72, "Al49–H67": 3.5, "Al52–H67": 3.43, "Al53–H67": 1.78}, "stiff_vibrations_per_cm": [1366, 1896], "bonded_neighbours_Å": {"Al49": "9 Al at 2.78 to 2.84", "Al52": "9 Al at 2.80 to 2.85", "Al53": "H67 1.78, 10 Al at 2.71 to 2.95", "Al65": "H66 1.58, H67 1.72, Al56 2.62, Al57 2.62, Al53 2.71", "H67": "Al65 1.72, Al53 1.78"}, "loewdin_charges_e": {"Al49": 0.05, "Al52": 0.06, "Al53": 0.15, "Al65": 0.39, "H67": -0.13, "mean of all atoms": 0.05}, "work_function_eV": 4.32, "dipole_e_Å": -0.11, "other_bonds_since_the_reactants": "Al53–Al65 formed, and Al60–Al65 parted"}, {"state": "the surface after the step", "is": "a minimum", "bonded_neighbours_Å": {"Al49": "9 Al at 2.82 to 2.83", "Al52": "9 Al at 2.82 to 2.83", "Al53": "9 Al at 2.82 to 2.83"}, "loewdin_charges_e": {"Al49": 0.05, "Al52": 0.05, "Al53": 0.05, "mean of all atoms": 0.05}, "work_function_eV": 4.14, "dipole_e_Å": 0.0}, {"state": "the leaving gas", "is": "a molecule of AlH₂", "lengths_Å": {"Al65–H67": 1.6}, "stiff_vibrations_per_cm": [1830, 1868], "bonded_neighbours_Å": {"Al65": "H67 1.60, H66 1.60", "H67": "Al65 1.60"}, "bader_charges_e": {"Al65": 1.48, "H67": -0.74}, "loewdin_charges_e": {"Al65": 0.49, "H67": -0.18, "mean of all atoms": 0.04}, "moments_muB": {"molecule": 1.0, "Al65": 0.83}, "homo_lumo_gap_eV": {"r²SCAN+rVV10": 2.26}}]}, "structures": {"about": "Positions in Å of the reacting groups and the atoms that hold them, with the vacuum along +z. The minima and saddles are r²SCAN+rVV10's. The slab is periodic in its plane, so two bonded atoms may be printed a cell apart.", "the path's start": "Al49 -0.04 6.55 12.90; Al52 1.38 4.01 12.89; Al53 2.86 6.55 12.92; Al56 4.14 4.01 12.92; Al57 5.66 6.62 12.92; Al60 7.11 4.05 12.95; Al65 5.57 4.93 14.89; H66 5.57 4.94 16.48; H67 1.40 5.71 13.81", "the saddle": "Al49 0.01 6.53 12.93; Al52 1.38 4.01 12.82; Al53 2.83 6.53 13.08; Al56 4.14 4.01 12.90; Al57 5.65 6.63 12.90; Al60 7.11 4.05 12.95; Al65 5.56 4.93 14.87; H66 5.52 4.97 16.46; H67 1.89 6.40 14.44", "the path's end": "Al49 0.00 6.50 12.88; Al52 1.39 4.06 12.87; Al53 2.78 6.54 13.03; Al56 4.22 3.98 12.94; Al57 5.72 6.57 12.93; Al60 7.06 4.06 12.91; Al65 4.41 5.60 14.98; H66 4.71 5.43 16.53; H67 2.92 6.45 14.80"}, "run_times": ["search for an adatom's site with the learned potential PET-MAD and D3(BJ), 2 runs (67 atoms): 622 to 665 s each on 16 vCPUs (AMD EPYC).", "r²SCAN+rVV10 relaxation, with the learned potential PET-MAD choosing the steps, 10 runs (64 to 67 atoms): 29 to 84 s each on 16 vCPUs (AMD EPYC, AMD EPYC 9755, Intel Xeon).", "r²SCAN+rVV10 single point, with a search for lower electronic states, 14 runs (64 to 67 atoms): 90 to 236 s each on 16 vCPUs (AMD EPYC, AMD EPYC 9755, Intel Xeon).", "r²SCAN+rVV10 relaxations of a molecule in the DFT code, from several shapes and spins (3 atoms): 449 s on 8 vCPUs (AMD EPYC).", "search for the step's paths with the learned potential PET-MAD and D3(BJ) (67 atoms): 612 s on 16 vCPUs (AMD EPYC).", "starts for a second search with the learned potential PET-MAD and D3(BJ) (67 atoms): 124 s on 8 vCPUs (AMD EPYC).", "searches for saddles and their ends with a learned potential, and not DFT, 6 runs (67 atoms): 26 to 63 s each on one shared H100.", "single points on a second search's paths with the learned potential PET-MAD and D3(BJ) (67 atoms): 33 s on 4 vCPUs (Intel Xeon).", "r²SCAN+rVV10 search for saddles and their ends in the DFT code, with the learned potential PET-MAD choosing the steps, 2 runs (67 atoms): 855 to 1,132 s each on 16 vCPUs (AMD EPYC, AMD EPYC 9755).", "r²SCAN+rVV10 relaxation of a molecule in the DFT code, with the learned potential PET-MAD choosing the steps, 2 runs (3 atoms): 48 to 65 s each on 8 vCPUs (AMD EPYC).", "r²SCAN+rVV10 single point of a molecule in the DFT code, with a search for lower electronic states, 2 runs (3 atoms): 34 to 40 s each on 8 vCPUs (AMD EPYC).", "rev-vdW-DF2 single point of a molecule in the DFT code, with a search for lower electronic states (3 atoms): 26 s on 8 vCPUs (AMD EPYC).", "RPBE single point of a molecule in the DFT code, with a search for lower electronic states (3 atoms): 15 s on 8 vCPUs (AMD EPYC).", "rev-vdW-DF2 single point, with a search for lower electronic states, 2 runs (67 atoms): 71 to 119 s each on 16 vCPUs (AMD EPYC, AMD EPYC 9755).", "RPBE single point, with a search for lower electronic states, 2 runs (67 atoms): 57 to 96 s each on 16 vCPUs (AMD EPYC, AMD EPYC 9755).", "rev-vdW-DF2 single points on 3 structures in the DFT code, with a search for lower electronic states (67 atoms): 430 s on 16 vCPUs (AMD EPYC 9755).", "RPBE single points on 3 structures in the DFT code, with a search for lower electronic states (67 atoms): 260 s on 16 vCPUs (AMD EPYC 9755).", "r²SCAN+rVV10 force constants by finite differences in the DFT code, 6 runs (64 to 67 atoms): 155 to 695 s each on 16 vCPUs (AMD EPYC, AMD EPYC 9755).", "r²SCAN+rVV10 force constants by finite differences in the DFT code (3 atoms): 105 s on 8 vCPUs (AMD EPYC).", "relaxations with a learned potential, and not DFT (67 atoms): 1 s on one shared H100.", "r²SCAN+rVV10 rough relaxation of a proposed saddle across its mode in the DFT code, with the learned potential PET-MAD choosing the steps, 2 runs (67 atoms): 59 to 60 s each on 16 vCPUs (AMD EPYC 9755).", "r²SCAN+rVV10 rough relaxation of a proposed minimum in the DFT code, with the learned potential PET-MAD choosing the steps (67 atoms): 45 s on 16 vCPUs (AMD EPYC 9755).", "rev-vdW-DF2 single points on 2 structures in the DFT code, with a search for lower electronic states (67 atoms): 290 s on 16 vCPUs (AMD EPYC 9755).", "RPBE single points on 2 structures in the DFT code, with a search for lower electronic states (67 atoms): 244 s on 16 vCPUs (AMD EPYC 9755)."]}